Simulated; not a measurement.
{"pair": "Zr–Te", "atomic_numbers": [40, 52], "series": ["Short-range repulsion between Zr and another atom", "Short-range repulsion between Te and another atom"], "about": "The energy of two neutral atoms as they're pushed together, over that of the separate atoms in the same method. It sets how an ion scatters and slows in plasma etching, sputtering and implantation. Each value is that of the lowest electronic state found with the nuclei at rest. A real collision can be too fast to stay in that state, and can eject electrons, and in a solid the neighbours change the last few eV.", "method": "All-electron calculations in PySCF, spin-unrestricted, with scalar relativity (spin-free X2C), Gaussian nuclei, density fitting and no spin–orbit coupling. The basis is Dyall's uncontracted all-electron triple-zeta one, to which we added even-tempered diffuse functions, and d and f functions in its gaps. It has no counterpoise correction. Of the functionals, r²SCAN is the main one, and only ωB97M-V has a term for dispersion.", "search": "At each distance r²SCAN searched the spins and the numbers of filled σ, π, δ and φ orbitals, in the like double-zeta basis, with real orbitals and the symmetry C2v. It moved one electron at a time, tried the neighbouring distances' configurations and orbitals, and tried opposite spins on the two atoms. The other methods ranked up to twelve of its configurations within 2 eV of its lowest, in that basis. Its own lowest few and each of theirs were then run in the triple-zeta basis, where each method gives its lowest. They all start from r²SCAN's orbitals, so they can miss a state that it puts higher or lacks, as where Hartree–Fock would part the two spins further, or slide into another of the same symmetry. No solution's stability was tested, so one may be a saddle point, and too high. For each free atom, up to eight within 2 eV were run in every method. A d-block atom was also run from every high-spin filling of its s and d orbitals, and of their hybrids. Under about 100 eV, Hartree–Fock then made a like search of its own for the pair, and gives the lower of its two results. MP2 and CCSD(T) weren't run on that search's states.", "correlated_methods": "CCSD(T) is unrestricted MP2 in the triple-zeta basis, plus the difference between CCSD(T) and MP2 in the double-zeta one, without its highest empty orbitals. For the pair it's the lowest over the configurations that are lowest in r²SCAN, ωB97M-V or MP2. A run with an amplitude over 0.6 has broken down, and isn't counted, for the pair or for an atom. CCSD(T) also needs the same Hartree–Fock determinant in both bases. So under 100 eV it isn't given where a jump in the difference between their MP2 correlation energies suggests otherwise, as at about 0.2% of points. MP2 and CCSD(T) correlate the outer 28 of the 92 electrons, and are given only at distances where a gap still lies between those and the rest. In MP2 tests of four heavy pairs that freeze shallow shells, that raised the repulsion by up to 4% at 20 to 110 eV, and by up to 16% at a few eV.", "formulas": "ZBL, Kr–C and Molière aren't calculations of this pair. They're the general screened Coulomb formulas that simulators of sputtering and implantation use, with the last two on Firsov's screening length, as in SDTrimSP's manual (Mutzke et al., report IPP 2019-02).", "numerical_checks": "A sample of 89 pairs was searched again, about twice as widely. Atoms with open d shells are the hardest to search, and there is one such atom in 39 of those pairs, and two in 14. Of the sample's 1845 distances, the second search was over 0.05 eV lower at 5 (at worst by 0.08 eV, for Mg–La at 2.2 Å, or 4% of its energy of 2.11 eV), and the first at 4 (at worst by 0.12 eV, for Br–Zr at 2 Å, or 7.1% of its energy of -1.67 eV). At 24 test geometries of 12 pairs, a much finer grid, exact integrals on the same density, and dropping fewer nearly dependent functions each moved r²SCAN's repulsion by at most 0.004 eV, and at most 0.7%.", "lab_check": "This sort of pair hasn't been checked against measurements, which we have only for pairs of noble gases. Pairs of noble gases missed our check against 26 curves of 14 pairs, which were fitted to the scattering of fast beams between 1954 and 1974, and mostly come from one review (Leonas, Sov. Phys. Usp. 15, 266 (1973)). At the middles of those curves, from 0.4 to 78 eV, r²SCAN's closest approach is off by a mean 5.4% (the mark was 5%, the signed mean is +3.7% and the worst 13%), CCSD(T)'s by 5.4% and the ZBL formula's by 9.7%. In its changes between pairs, of a mean 0.61 Å, r²SCAN is off by 21% (the mark was a third), with the right sign in 219 of the 222 over 0.1 Å.", "doubts": ["CCSD(T) puts the free Zr atom's configuration that is lowest in r²SCAN 0.7 eV over another. So the two methods' curves end in unlike atoms, and r²SCAN's last few eV are less sure, as are the formulas' errors against them.", "Some of these results are doubtful; see the notes after them."], "free_atoms_in_r²SCAN": {"Zr": {"spin": 4, "highest_filled_level_eV": -3.19, "spin_in_other_methods": {"LDA": 2, "ωB97M-V": 2, "Hartree–Fock": 2, "MP2": 2, "CCSD(T)": 2}}, "Te": {"spin": 2, "highest_filled_level_eV": -5.5}}, "energies_eV": [{"distance_Å": 0.35, "r²SCAN": 8218.6, "LDA": 8193.6, "PBE0": 8213.9, "ωB97M-V": 8219.4, "Hartree–Fock": 8239.8, "ZBL": 8261.2, "Kr–C": 7751.3, "Molière": 8676.2}, {"distance_Å": 0.4, "r²SCAN": 5636.5, "LDA": 5615.2, "PBE0": 5632.2, "ωB97M-V": 5636.4, "Hartree–Fock": 5653.1, "MP2": 5643.7, "CCSD(T)": 5645.9, "ZBL": 5713.5, "Kr–C": 5333.7, "Molière": 6240.7}, {"distance_Å": 0.45, "r²SCAN": 4028.9, "LDA": 4010.7, "PBE0": 4025.6, "ωB97M-V": 4029.0, "Hartree–Fock": 4044.8, "MP2": 4036.0, "CCSD(T)": 4037.7, "ZBL": 4062.4, "Kr–C": 3767.3, "Molière": 4586.8}, {"distance_Å": 0.5, "r²SCAN": 2990.8, "LDA": 2977.0, "PBE0": 2988.5, "ωB97M-V": 2991.9, "Hartree–Fock": 3003.2, "MP2": 2997.3, "CCSD(T)": 2998.6, "ZBL": 2954.1, "Kr–C": 2719.2, "Molière": 3425.2}, {"distance_Å": 0.6, "r²SCAN": 1731.1, "LDA": 1719.1, "PBE0": 1729.3, "ωB97M-V": 1731.9, "Hartree–Fock": 1745.0, "MP2": 1734.5, "CCSD(T)": 1736.7, "ZBL": 1646.2, "Kr–C": 1492.2, "Molière": 1975.3}, {"distance_Å": 0.7, "r²SCAN": 1019.0, "LDA": 1009.5, "PBE0": 1017.4, "ωB97M-V": 1019.6, "Hartree–Fock": 1030.2, "MP2": 1021.0, "CCSD(T)": 1023.1, "ZBL": 966.9, "Kr–C": 863.4, "Molière": 1175.1}, {"distance_Å": 0.8, "r²SCAN": 610.0, "LDA": 602.7, "PBE0": 608.8, "ωB97M-V": 610.5, "Hartree–Fock": 618.5, "MP2": 610.7, "CCSD(T)": 612.6, "ZBL": 590.5, "Kr–C": 519.3, "Molière": 714.4}, {"distance_Å": 0.9, "r²SCAN": 383.3, "LDA": 377.5, "PBE0": 382.4, "ωB97M-V": 383.7, "Hartree–Fock": 390.4, "MP2": 383.4, "CCSD(T)": 385.2, "ZBL": 371.9, "Kr–C": 321.3, "Molière": 441.3}, {"distance_Å": 1.0, "r²SCAN": 251.9, "LDA": 246.8, "PBE0": 251.0, "ωB97M-V": 252.1, "Hartree–Fock": 258.3, "MP2": 251.5, "CCSD(T)": 253.3, "ZBL": 240.4, "Kr–C": 203.0, "Molière": 276.1}, {"distance_Å": 1.1, "r²SCAN": 170.2, "LDA": 165.5, "PBE0": 169.3, "ωB97M-V": 170.2, "Hartree–Fock": 176.2, "MP2": 169.5, "CCSD(T)": 171.2, "ZBL": 158.8, "Kr–C": 130.3, "Molière": 174.4}, {"distance_Å": 1.2, "r²SCAN": 116.1, "LDA": 112.0, "PBE0": 115.5, "ωB97M-V": 116.3, "Hartree–Fock": 121.5, "MP2": 115.4, "CCSD(T)": 117.1, "ZBL": 107.0, "Kr–C": 84.66, "Molière": 111.2}, {"distance_Å": 1.3, "r²SCAN": 79.11, "LDA": 75.59, "PBE0": 78.61, "ωB97M-V": 79.56, "Hartree–Fock": 83.73, "MP2": 78.56, "CCSD(T)": 79.98, "ZBL": 73.46, "Kr–C": 55.53, "Molière": 71.32}, {"distance_Å": 1.4, "r²SCAN": 53.71, "LDA": 50.53, "PBE0": 53.31, "ωB97M-V": 54.07, "Hartree–Fock": 57.94, "MP2": 53.15, "CCSD(T)": 54.29, "ZBL": 51.25, "Kr–C": 36.7, "Molière": 46.03}, {"distance_Å": 1.5, "r²SCAN": 35.94, "LDA": 33.51, "PBE0": 35.73, "ωB97M-V": 36.72, "Hartree–Fock": 39.9, "MP2": 35.7, "CCSD(T)": 36.87, "ZBL": 36.3, "Kr–C": 24.4, "Molière": 29.87}, {"distance_Å": 1.6, "r²SCAN": 23.84, "LDA": 21.59, "PBE0": 23.65, "ωB97M-V": 24.46, "Hartree–Fock": 27.45, "MP2": 23.62, "CCSD(T)": 24.52, "ZBL": 26.06, "Kr–C": 16.31, "Molière": 19.46}, {"distance_Å": 1.8, "r²SCAN": 8.464, "LDA": 6.235, "PBE0": 8.254, "ωB97M-V": 8.611, "Hartree–Fock": 11.87, "MP2": 7.655, "CCSD(T)": 8.527, "ZBL": 13.92, "Kr–C": 7.38, "Molière": 8.359}, {"distance_Å": 2.0, "r²SCAN": 0.778, "LDA": -1.126, "PBE0": 0.623, "ωB97M-V": 0.935, "Hartree–Fock": 3.687, "MP2": 0.015, "CCSD(T)": 0.752, "ZBL": 7.733, "Kr–C": 3.383, "Molière": 3.635}, {"distance_Å": 2.2, "r²SCAN": -2.73, "LDA": -4.269, "PBE0": -2.834, "ωB97M-V": -2.388, "Hartree–Fock": -0.187, "MP2": -3.271, "CCSD(T)": -2.697, "ZBL": 4.429, "Kr–C": 1.567, "Molière": 1.597}, {"distance_Å": 2.4, "r²SCAN": -4.042, "LDA": -5.39, "PBE0": -4.101, "ωB97M-V": -3.584, "Hartree–Fock": -1.738, "MP2": -4.148, "CCSD(T)": -3.838, "ZBL": 2.596, "Kr–C": 0.732, "Molière": 0.707}], "closest_approach": {"about": "The turning point of a head-on collision with that energy in the centre-of-mass frame, by interpolating each method's energies.", "values": [{"energy_eV": 1, "distance_Å": {"r²SCAN": 1.991, "LDA": 1.923, "PBE0": 1.985, "ωB97M-V": 1.997, "Hartree–Fock": 2.118, "MP2": 1.962, "CCSD(T)": 1.99, "ZBL": 2.773, "Kr–C": 2.318, "Molière": 2.315}, "formulas'_errors_in_%_of_r²SCAN's_distance": {"ZBL": 39.3, "Kr–C": 16.4, "Molière": 16.2}, "of_the_methods_but_Hartree–Fock": {"spread_in_%_of_r²SCAN's_distance": 3.7, "against_ZBL": "all stop the atoms closer together"}}, {"energy_eV": 3, "distance_Å": {"r²SCAN": 1.925, "LDA": 1.87, "PBE0": 1.92, "ωB97M-V": 1.928, "Hartree–Fock": 2.026, "MP2": 1.902, "CCSD(T)": 1.924, "ZBL": 2.345, "Kr–C": 2.031, "Molière": 2.046}, "formulas'_errors_in_%_of_r²SCAN's_distance": {"ZBL": 21.8, "Kr–C": 5.5, "Molière": 6.3}, "of_the_methods_but_Hartree–Fock": {"spread_in_%_of_r²SCAN's_distance": 3.0, "against_ZBL": "all stop the atoms closer together"}}, {"energy_eV": 10, "distance_Å": {"r²SCAN": 1.772, "LDA": 1.736, "PBE0": 1.769, "ωB97M-V": 1.775, "Hartree–Fock": 1.835, "MP2": 1.76, "CCSD(T)": 1.774, "ZBL": 1.911, "Kr–C": 1.723, "Molière": 1.757}, "formulas'_errors_in_%_of_r²SCAN's_distance": {"ZBL": 7.8, "Kr–C": -2.8, "Molière": -0.9}, "of_the_methods_but_Hartree–Fock": {"spread_in_%_of_r²SCAN's_distance": 2.2, "against_ZBL": "all stop the atoms closer together"}}, {"energy_eV": 30, "distance_Å": {"r²SCAN": 1.545, "LDA": 1.526, "PBE0": 1.543, "ωB97M-V": 1.551, "Hartree–Fock": 1.577, "MP2": 1.543, "CCSD(T)": 1.552, "ZBL": 1.557, "Kr–C": 1.449, "Molière": 1.499}, "formulas'_errors_in_%_of_r²SCAN's_distance": {"ZBL": 0.8, "Kr–C": -6.2, "Molière": -3.0}, "of_the_methods_but_Hartree–Fock": {"spread_in_%_of_r²SCAN's_distance": 1.7, "against_ZBL": "all stop the atoms closer together"}}, {"energy_eV": 100, "distance_Å": {"r²SCAN": 1.239, "LDA": 1.229, "PBE0": 1.238, "ωB97M-V": 1.24, "Hartree–Fock": 1.252, "MP2": 1.237, "CCSD(T)": 1.242, "ZBL": 1.218, "Kr–C": 1.161, "Molière": 1.224}, "formulas'_errors_in_%_of_r²SCAN's_distance": {"ZBL": -1.7, "Kr–C": -6.3, "Molière": -1.2}, "of_the_methods_but_Hartree–Fock": {"spread_in_%_of_r²SCAN's_distance": 1.0, "against_ZBL": "all stop the atoms farther apart"}}, {"energy_eV": 300, "distance_Å": {"r²SCAN": 0.957, "LDA": 0.953, "PBE0": 0.957, "ωB97M-V": 0.958, "Hartree–Fock": 0.963, "MP2": 0.957, "CCSD(T)": 0.959, "ZBL": 0.949, "Kr–C": 0.915, "Molière": 0.982}, "formulas'_errors_in_%_of_r²SCAN's_distance": {"ZBL": -0.9, "Kr–C": -4.5, "Molière": 2.6}, "of_the_methods_but_Hartree–Fock": {"spread_in_%_of_r²SCAN's_distance": 0.6, "against_ZBL": "all stop the atoms farther apart"}}, {"energy_eV": 1000, "distance_Å": {"r²SCAN": 0.704, "LDA": 0.702, "PBE0": 0.703, "ωB97M-V": 0.704, "Hartree–Fock": 0.706, "MP2": 0.704, "CCSD(T)": 0.704, "ZBL": 0.693, "Kr–C": 0.672, "Molière": 0.732}, "formulas'_errors_in_%_of_r²SCAN's_distance": {"ZBL": -1.4, "Kr–C": -4.4, "Molière": 4.0}, "of_the_methods_but_Hartree–Fock": {"spread_in_%_of_r²SCAN's_distance": 0.4, "against_ZBL": "all stop the atoms farther apart"}}, {"energy_eV": 3000, "distance_Å": {"r²SCAN": 0.4995, "LDA": 0.4987, "PBE0": 0.4993, "ωB97M-V": 0.4995, "Hartree–Fock": 0.5, "MP2": 0.4998, "CCSD(T)": 0.4999, "ZBL": 0.4975, "Kr–C": 0.4846, "Molière": 0.523}, "formulas'_errors_in_%_of_r²SCAN's_distance": {"ZBL": -0.4, "Kr–C": -3.0, "Molière": 4.8}, "of_the_methods_but_Hartree–Fock": {"spread_in_%_of_r²SCAN's_distance": 0.2, "against_ZBL": "all stop the atoms farther apart"}}]}, "momentum_transfer_cross_section": {"about": "The classical scattering integral of 1 − cos θ over the impact area, at that energy in the centre-of-mass frame, by our own quadrature. A calculated curve counts only where it's positive, so the pair's attraction is left out. The nuclear stopping is the energy that the moving atom loses to one at rest, integrated over the impact area, and so is that area times half its loss in a head-on collision. It's for the elements' mean masses, and leaves out electronic stopping.", "values": [{"energy_eV": 100, "area_Å²": {"r²SCAN": 5.63, "LDA": 5.53, "PBE0": 5.62, "ωB97M-V": 5.65, "Hartree–Fock": 5.77, "MP2": 5.62, "CCSD(T)": 5.66, "ZBL": 5.39, "Kr–C": 4.85, "Molière": 5.31}, "formulas'_errors_in_%_of_r²SCAN's_area": {"ZBL": -4.3, "Kr–C": -13.9, "Molière": -5.7}, "nuclear_stopping": {"Zr on Te": {"energy_in_the_laboratory_eV": 171, "eV_Å²": {"r²SCAN": 470.0, "ZBL": 450.0}}, "Te on Zr": {"energy_in_the_laboratory_eV": 240, "eV_Å²": {"r²SCAN": 657.0, "ZBL": 629.0}}}}, {"energy_eV": 300, "area_Å²": {"r²SCAN": 3.48, "LDA": 3.44, "PBE0": 3.47, "ωB97M-V": 3.48, "Hartree–Fock": 3.52, "MP2": 3.47, "CCSD(T)": 3.49, "ZBL": 3.34, "Kr–C": 3.09, "Molière": 3.52}, "formulas'_errors_in_%_of_r²SCAN's_area": {"ZBL": -3.9, "Kr–C": -11.0, "Molière": 1.1}, "nuclear_stopping": {"Zr on Te": {"energy_in_the_laboratory_eV": 514, "eV_Å²": {"r²SCAN": 870.0, "ZBL": 836.0}}, "Te on Zr": {"energy_in_the_laboratory_eV": 720, "eV_Å²": {"r²SCAN": 1220.0, "ZBL": 1170.0}}}}, {"energy_eV": 1000, "area_Å²": {"r²SCAN": 1.89, "LDA": 1.88, "PBE0": 1.89, "ωB97M-V": 1.89, "Hartree–Fock": 1.9, "MP2": 1.89, "CCSD(T)": 1.9, "ZBL": 1.85, "Kr–C": 1.73, "Molière": 2.04}, "formulas'_errors_in_%_of_r²SCAN's_area": {"ZBL": -2.3, "Kr–C": -8.3, "Molière": 8.0}, "nuclear_stopping": {"Zr on Te": {"energy_in_the_laboratory_eV": 1715, "eV_Å²": {"r²SCAN": 1580.0, "ZBL": 1540.0}}, "Te on Zr": {"energy_in_the_laboratory_eV": 2399, "eV_Å²": {"r²SCAN": 2210.0, "ZBL": 2150.0}}}}, {"energy_eV": 3000, "area_Å²": {"r²SCAN": 1.01, "LDA": 1.01, "PBE0": 1.01, "ωB97M-V": 1.02, "Hartree–Fock": 1.02, "MP2": 1.02, "CCSD(T)": 1.02, "ZBL": 0.99, "Kr–C": 0.936, "Molière": 1.11}, "formulas'_errors_in_%_of_r²SCAN's_area": {"ZBL": -2.5, "Kr–C": -7.7, "Molière": 9.2}, "nuclear_stopping": {"Zr on Te": {"energy_in_the_laboratory_eV": 5145, "eV_Å²": {"r²SCAN": 2540.0, "ZBL": 2480.0}}, "Te on Zr": {"energy_in_the_laboratory_eV": 7196, "eV_Å²": {"r²SCAN": 3550.0, "ZBL": 3460.0}}}}]}, "electronic_states": {"about": "In r²SCAN. The screening is the energy as a share of the bare nuclei's repulsion. The spin is the excess of electrons with one spin over those with the other, or 2S. Where S² is well over S(S + 1), the determinant mixes several spin states, and its spin needn't be the true ground state's. Other methods' spins are given where their lowest configuration's differs. A dipole is positive if the second atom's end is. The next configuration's energy is over the lowest's, and is given only where one that was run lies within 1 eV. It has to differ in its numbers of σ, π, δ or φ electrons, or of doubly filled orbitals.", "values": [{"distance_Å": 0.35, "screening": 0.096, "electrons": "34 σ, 38 π, 16 δ, 4 φ", "spin": 2, "S²": 2.02, "highest_filled_level_eV": -4.4, "dipole_D": -3.56, "starts_tried": 21}, {"distance_Å": 0.4, "screening": 0.0753, "electrons": "36 σ, 36 π, 16 δ, 4 φ", "spin": 0, "S²": 0.0, "highest_filled_level_eV": -4.0, "dipole_D": 0.77, "spin_in_other_methods": {"Hartree–Fock": 2}, "next_configuration_eV": 0.61, "starts_tried": 19}, {"distance_Å": 0.45, "screening": 0.0605, "electrons": "36 σ, 36 π, 16 δ, 4 φ", "spin": 0, "S²": 0.0, "highest_filled_level_eV": -3.71, "dipole_D": -0.89, "spin_in_other_methods": {"Hartree–Fock": 2}, "next_configuration_eV": 0.41, "starts_tried": 25}, {"distance_Å": 0.5, "screening": 0.0499, "electrons": "36 σ, 38 π, 16 δ, 2 φ", "spin": 6, "S²": 12.03, "highest_filled_level_eV": -4.6, "dipole_D": -3.46, "starts_tried": 25}, {"distance_Å": 0.6, "screening": 0.0347, "electrons": "36 σ, 40 π, 16 δ", "spin": 0, "S²": 0.0, "highest_filled_level_eV": -4.67, "dipole_D": -4.22, "starts_tried": 19}, {"distance_Å": 0.7, "screening": 0.0238, "electrons": "36 σ, 40 π, 16 δ", "spin": 0, "S²": 0.0, "highest_filled_level_eV": -4.36, "dipole_D": -3.67, "starts_tried": 13}, {"distance_Å": 0.8, "screening": 0.0163, "electrons": "36 σ, 40 π, 16 δ", "spin": 0, "S²": 0.0, "highest_filled_level_eV": -4.17, "dipole_D": -3.53, "starts_tried": 11}, {"distance_Å": 0.9, "screening": 0.0115, "electrons": "36 σ, 40 π, 16 δ", "spin": 0, "S²": 0.0, "highest_filled_level_eV": -4.03, "dipole_D": -3.67, "starts_tried": 11}, {"distance_Å": 1.0, "screening": 0.00841, "electrons": "36 σ, 40 π, 16 δ", "spin": 0, "S²": 0.0, "highest_filled_level_eV": -3.66, "dipole_D": -3.6, "starts_tried": 15}, {"distance_Å": 1.1, "screening": 0.00625, "electrons": "36 σ, 40 π, 16 δ", "spin": 0, "S²": 0.0, "highest_filled_level_eV": -3.12, "dipole_D": -3.14, "next_configuration_eV": 0.62, "starts_tried": 14}, {"distance_Å": 1.2, "screening": 0.00465, "electrons": "37 σ, 40 π, 15 δ", "spin": 2, "S²": 2.01, "highest_filled_level_eV": -3.72, "dipole_D": 0.01, "spin_in_other_methods": {"LDA": 0, "ωB97M-V": 0, "MP2": 0}, "next_configuration_eV": 0.08, "starts_tried": 45}, {"distance_Å": 1.3, "screening": 0.00343, "electrons": "37 σ, 40 π, 15 δ", "spin": 2, "S²": 2.01, "highest_filled_level_eV": -3.13, "dipole_D": -0.26, "spin_in_other_methods": {"Hartree–Fock": 4, "MP2": 0}, "next_configuration_eV": 0.22, "starts_tried": 45}, {"distance_Å": 1.4, "screening": 0.00251, "electrons": "38 σ, 40 π, 14 δ", "spin": 2, "S²": 2.52, "highest_filled_level_eV": -3.46, "dipole_D": 1.37, "spin_in_other_methods": {"Hartree–Fock": 4}, "next_configuration_eV": 0.06, "starts_tried": 42}, {"distance_Å": 1.5, "screening": 0.0018, "electrons": "38 σ, 40 π, 14 δ", "spin": 4, "S²": 6.02, "highest_filled_level_eV": -3.63, "dipole_D": -0.15, "next_configuration_eV": 0.41, "starts_tried": 45}, {"distance_Å": 1.6, "screening": 0.00127, "electrons": "38 σ, 40 π, 14 δ", "spin": 4, "S²": 6.02, "highest_filled_level_eV": -3.37, "dipole_D": -0.92, "spin_in_other_methods": {"LDA": 2, "ωB97M-V": 2, "CCSD(T)": 2}, "next_configuration_eV": 0.24, "starts_tried": 45}, {"distance_Å": 1.8, "screening": 0.000509, "electrons": "39 σ, 40 π, 13 δ", "spin": 2, "S²": 2.01, "highest_filled_level_eV": -3.97, "dipole_D": -2.74, "spin_in_other_methods": {"LDA": 0, "ωB97M-V": 0, "MP2": 0, "CCSD(T)": 0}, "next_configuration_eV": 0.52, "starts_tried": 32}, {"distance_Å": 2.0, "screening": 5.19e-05, "electrons": "39 σ, 40 π, 13 δ", "spin": 2, "S²": 2.01, "highest_filled_level_eV": -3.88, "dipole_D": -3.73, "spin_in_other_methods": {"LDA": 0, "ωB97M-V": 0, "MP2": 0, "CCSD(T)": 0}, "next_configuration_eV": 0.5, "starts_tried": 35}, {"distance_Å": 2.2, "screening": -0.000201, "electrons": "39 σ, 40 π, 13 δ", "spin": 2, "S²": 2.02, "highest_filled_level_eV": -4.06, "dipole_D": -4.48, "spin_in_other_methods": {"LDA": 0, "ωB97M-V": 0, "MP2": 0, "CCSD(T)": 0}, "next_configuration_eV": 0.63, "starts_tried": 34}, {"distance_Å": 2.4, "screening": -0.000324, "electrons": "39 σ, 40 π, 13 δ", "spin": 2, "S²": 2.03, "highest_filled_level_eV": -4.35, "dipole_D": -5.19, "spin_in_other_methods": {"LDA": 0, "ωB97M-V": 0, "CCSD(T)": 0}, "next_configuration_eV": 0.11, "starts_tried": 36}]}, "convergence_with_the_basis": [{"distance_Å": 0.5, "r²SCAN_eV": {"double_zeta": 3016.3, "triple_zeta": 2990.8, "quadruple_zeta": 2978.5}, "triple_over_quadruple_in_%": 0.4}, {"distance_Å": 1.0, "r²SCAN_eV": {"double_zeta": 254.4, "triple_zeta": 251.9, "quadruple_zeta": 250.7}, "triple_over_quadruple_in_%": 0.5}, {"distance_Å": 1.5, "r²SCAN_eV": {"double_zeta": 36.11, "triple_zeta": 35.94, "quadruple_zeta": 35.71}, "triple_over_quadruple_in_%": 0.7}, {"distance_Å": 1.8, "r²SCAN_eV": {"double_zeta": 8.48, "triple_zeta": 8.464, "quadruple_zeta": 8.396}, "triple_over_quadruple_in_%": 0.8}], "against_VASP": {"about": "How close VASP's PAW files can come. These are other runs than those above: r²SCAN without spin and with Fermi smearing of 0.3 eV, for the pair and its atoms, so that both codes treat spin and occupations alike. The values are free energies. VASP had its PBE-made files, a cubic box of 11 Å and the stated cutoff. Its error is against PySCF with all electrons, and includes those of its frozen cores, its overlapping spheres, its cutoff and its box, and that of PySCF's basis. The box's reached 3.5% in tests with Cs, at 3 eV. VASP's error is given as a percentage only where the all-electron repulsion is over 3 eV. A null is a run that didn't converge or finish, as VASP's may not where its spheres overlap far.", "values": [{"distance_Å": 1.0, "all_electrons_eV": 251.2, "VASP_eV": {"Zr_sv and Te at 400 eV": 137.9, "Zr_sv_GW and Te_sv_GW at 900 eV": 270.1}, "error_in_%": {"Zr_sv and Te at 400 eV": -45.1, "Zr_sv_GW and Te_sv_GW at 900 eV": 7.5}}, {"distance_Å": 1.1, "all_electrons_eV": 169.3, "VASP_eV": {"Zr_sv and Te at 400 eV": 104.6, "Zr_sv_GW and Te_sv_GW at 900 eV": 176.2}, "error_in_%": {"Zr_sv and Te at 400 eV": -38.2, "Zr_sv_GW and Te_sv_GW at 900 eV": 4.1}}, {"distance_Å": 1.2, "all_electrons_eV": 115.2, "VASP_eV": {"Zr_sv and Te at 400 eV": 82.28, "Zr_sv_GW and Te_sv_GW at 900 eV": 117.4}, "error_in_%": {"Zr_sv and Te at 400 eV": -28.6, "Zr_sv_GW and Te_sv_GW at 900 eV": 1.9}}, {"distance_Å": 1.3, "all_electrons_eV": 78.46, "VASP_eV": {"Zr_sv and Te at 400 eV": 64.43, "Zr_sv_GW and Te_sv_GW at 900 eV": 79.2}, "error_in_%": {"Zr_sv and Te at 400 eV": -17.9, "Zr_sv_GW and Te_sv_GW at 900 eV": 0.9}}, {"distance_Å": 1.4, "all_electrons_eV": 53.32, "VASP_eV": {"Zr_sv and Te at 400 eV": 48.31, "Zr_sv_GW and Te_sv_GW at 900 eV": 53.52}, "error_in_%": {"Zr_sv and Te at 400 eV": -9.4, "Zr_sv_GW and Te_sv_GW at 900 eV": 0.4}}, {"distance_Å": 1.5, "all_electrons_eV": 36.04, "VASP_eV": {"Zr_sv and Te at 400 eV": 34.16, "Zr_sv_GW and Te_sv_GW at 900 eV": 36.01}, "error_in_%": {"Zr_sv and Te at 400 eV": -5.2, "Zr_sv_GW and Te_sv_GW at 900 eV": -0.1}}, {"distance_Å": 1.6, "all_electrons_eV": 23.59, "VASP_eV": {"Zr_sv and Te at 400 eV": 22.83, "Zr_sv_GW and Te_sv_GW at 900 eV": 23.49}, "error_in_%": {"Zr_sv and Te at 400 eV": -3.2, "Zr_sv_GW and Te_sv_GW at 900 eV": -0.4}}, {"distance_Å": 1.8, "all_electrons_eV": 7.939, "VASP_eV": {"Zr_sv and Te at 400 eV": 7.839, "Zr_sv_GW and Te_sv_GW at 900 eV": 7.851}, "error_in_%": {"Zr_sv and Te at 400 eV": -1.3, "Zr_sv_GW and Te_sv_GW at 900 eV": -1.1}}, {"distance_Å": 2.0, "all_electrons_eV": 0.247, "VASP_eV": {"Zr_sv and Te at 400 eV": 0.195, "Zr_sv_GW and Te_sv_GW at 900 eV": 0.2}}, {"distance_Å": 2.2, "all_electrons_eV": -3.192, "VASP_eV": {"Zr_sv and Te at 400 eV": -3.225, "Zr_sv_GW and Te_sv_GW at 900 eV": -3.209}}, {"distance_Å": 2.4, "all_electrons_eV": -4.427, "VASP_eV": {"Zr_sv and Te at 400 eV": -4.44, "Zr_sv_GW and Te_sv_GW at 900 eV": -4.428}}]}, "notes_on_the_results": {"doubts": ["At 1.4 Å a coupled-cluster amplitude is over 0.25, so one determinant describes the pair poorly, and MP2 and CCSD(T) are less sure there."]}, "run_times": ["a free atom's levels in PySCF, in r²SCAN and then Hartree–Fock, to choose its frozen core, 2 runs (1 atoms): 5 to 7 s each on 16 vCPUs (AMD EPYC).", "all-electron runs of a free atom in PySCF: a search of its configurations in r²SCAN, and then LDA, PBE0, ωB97M-V, Hartree–Fock, MP2 and CCSD(T), 2 runs (1 atoms): 67 to 171 s each on 16 vCPUs (AMD EPYC, Intel Xeon).", "all-electron runs of the pair at each distance in PySCF: a search of its configurations in r²SCAN, and then LDA, PBE0, ωB97M-V, Hartree–Fock, MP2 and CCSD(T) (2 atoms): 8,612 s on 32 vCPUs (Intel Xeon).", "a search of the pair's configurations, in all-electron Hartree–Fock in PySCF (2 atoms): 4,686 s on 16 vCPUs (AMD EPYC).", "all-electron runs of a free atom in PySCF, from each high-spin filling of its s and d orbitals: r²SCAN, LDA, PBE0, ωB97M-V, Hartree–Fock, MP2 and CCSD(T) (1 atoms): 260 s on 16 vCPUs (AMD EPYC).", "all-electron r²SCAN single points without spin in PySCF, of the pair and its atoms (2 atoms): 281 s on 16 vCPUs (Intel Xeon)."]}